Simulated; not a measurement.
{"formula": "C15H18O4S", "space_group": "P-1", "property": "relaxed structure and formation energy", "method": {"name": "r²SCAN+rVV10", "program": "dft", "known_error": "On molecular and organic crystals with hydrogen in our tests, none with a Hubbard U, it put 14 formation energies 0.1 eV per atom below their measured enthalpies, and made volumes 5% too small, on average. Its competing phases and elements may have used any of our builds. Put on one zero, their energies agreed within 0.13 meV per atom in nine of ten, but about one magnetic run in fifty ended in another state."}, "notes": ["The hull is built from a list of measured and predicted phases of these elements, in the same method. Most of those were relaxed by a learned potential and then loosely by DFT, which in a few left the potential's cell as it was.", "The formation energy leaves out zero-point energy, which matters with so much hydrogen.", "The cohesive energy is relative to free atoms, and not to free molecules.", "An organic compound can lie far above the hull and still keep, since its bonds change only over high barriers.", "The groups are judged by their atoms' distances, and leave out bonds to metals.", "A label such as C1 counts that element's sites, in the structure's order.", "The formation energy is relative to graphite, H₂ molecules, O₂ molecules and orthorhombic S₈.", "Our list of phases has no other structure of this formula, so none was compared.", "In a crystal of molecules, the gap in r²SCAN+rVV10 was typically 35 to 45% narrower than by G₀W₀ in our tests."], "values": {"formation_energy_eV_per_atom": -0.209, "energy_above_hull_meV_per_atom": 213, "cohesive_energy_eV_per_atom": 4.74, "band_gap_eV": 4.16, "gap_is_direct": false, "least_direct_gap_eV": 4.17, "density_g_per_cm3": 1.49, "volume_Å3_per_atom": 8.66, "magnetic_order": "none", "covalent_groups_of_non_metals_per_formula_unit": {"C15H18O4S": 1}, "dimensions_of_bonding": 0, "is_polar": false, "nearest_neighbours_Å": {"C–H": 1.08, "C–C": 1.33, "C–O": 1.39, "O–S": 1.45}, "neighbours": {"C1 and C2": "2 H at 1.09 Å (108° apart) and 2 C at 1.53 Å (C–C–C 111°)", "C3": "2 C at 1.39 Å (122° apart) and 1 S at 1.76 Å", "C4, C6, C12, C13 and C15": "1 H at 1.08 Å and 2 C at 1.39 Å (C–C–C 119 to 120°)", "C5": "2 H at 1.09 and 1.10 Å (109° apart), 1 O at 1.44 Å and 1 C at 1.53 Å (O–C–C 111°)", "C7 and C9": "1 H at 1.08 Å and 2 C (1 at 1.33 and 1 at 1.49 to 1.50 Å) (C–C–C 112 to 113°)", "C8": "1 H at 1.10 Å and 3 C (1 at 1.49, 1 at 1.53 and 1 at 1.55 Å)", "C10": "1 H at 1.10 Å, 2 C at 1.50 and 1.56 Å (C–C–C 104°) and 1 S at 1.81 Å", "C11": "2 O at 1.39 and 1.42 Å and 2 C at 1.55 and 1.56 Å", "C14": "3 H (2 at 1.09 and 1 at 1.10 Å) and 1 O at 1.42 Å", "H1, H2, H3, H4, H5, H6, H7, H8, H9, H10, H11, H12, H13, H14, H15, H16, H17 and H18": "1 C at 1.08 to 1.10 Å", "O1 and O2": "1 S at 1.45 Å", "O3 and O4": "2 C at 1.39 to 1.44 Å (111 to 116° apart)", "S": "2 O at 1.45 Å (118° apart) and 2 C at 1.76 and 1.81 Å"}, "lowest_mixture_of_other_formulas": [{"formula": "CH4", "space_group": "I-43m", "share_of_atoms": 0.329, "formation_energy_eV_per_atom": -0.258, "structure_is_from": "the Materials Project"}, {"formula": "C", "share_of_atoms": 0.329}, {"formula": "H2O", "space_group": "R-3", "share_of_atoms": 0.316, "formation_energy_eV_per_atom": -1.067, "structure_is_from": "the Materials Project"}, {"formula": "S", "share_of_atoms": 0.026}], "energy_above_that_mixture_meV_per_atom": 213}, "structure": {"cell": {"a": 8.294, "b": 8.342, "c": 11.381, "alpha": 108.4, "beta": 91.21, "gamma": 116.24}, "sites": [["C", "2i", 0.0321, 0.4831, 0.1442], ["C", "2i", 0.0366, 0.4876, 0.28], ["C", "2i", 0.0763, 0.9922, 0.75], ["C", "2i", 0.1685, 0.0238, 0.8653], ["C", "2i", 0.1773, 0.4357, 0.0864], ["C", "2i", 0.1549, 0.9795, 0.6427], ["C", "2i", 0.2339, 0.5177, 0.4663], ["C", "2i", 0.2297, 0.5484, 0.344], ["C", "2i", 0.2725, 0.3767, 0.4611], ["C", "2i", 0.3053, 0.2887, 0.3337], ["C", "2i", 0.3094, 0.4227, 0.2634], ["C", "2i", 0.3303, 0.9992, 0.6518], ["C", "2i", 0.3445, 0.0447, 0.8728], ["C", "2i", 0.4121, 0.5284, 0.8141], ["C", "2i", 0.4251, 0.0323, 0.7665], ["H", "2i", -0.0098, 0.5867, 0.3356], ["H", "2i", 0.0559, 0.6547, 0.72], ["H", "2i", 0.1036, 0.6237, 0.9127], ["H", "2i", 0.0583, 0.6225, 0.1423], ["H", "2i", 0.0824, 0.9562, 0.5538], ["H", "2i", 0.1058, 0.0325, 0.9476], ["H", "2i", 0.133, 0.3535, -0.0144], ["H", "2i", 0.2057, 0.6021, 0.5491], ["H", "2i", 0.2847, 0.3296, 0.5378], ["H", "2i", 0.3061, 0.5665, 0.1021], ["H", "2i", 0.2705, 0.4158, 0.7917], ["H", "2i", 0.319, 0.6979, 0.3551], ["H", "2i", 0.3929, 0.9914, 0.569], ["H", "2i", 0.4347, 0.2828, 0.3393], ["H", "2i", 0.4176, 0.0707, 0.9626], ["H", "2i", 0.4157, 0.654, 0.7995], ["H", "2i", 0.4366, 0.9485, 0.2259], ["H", "2i", 0.469, 0.5705, 0.913], ["O", "2i", 0.1698, 0.9552, 0.3545], ["O", "2i", 0.1804, 0.9592, 0.1375], ["O", "2i", 0.2127, 0.317, 0.1399], ["O", "2i", 0.4938, 0.5513, 0.2676], ["S", "2i", 0.147, 0.0343, 0.2623]], "relaxed_in": "r²SCAN+rVV10", "before_relaxation": {"source": "a measured one from the Crystallography Open Database", "space_group": "P-1", "cell": {"a": 8.499, "b": 8.644, "c": 11.641, "alpha": 106.65, "beta": 91.72, "gamma": 118.25}, "sites": [["C", "2i", 0.0499, 0.4965, 0.1521], ["C", "2i", 0.0509, 0.4952, 0.2826], ["C", "2i", 0.091, 0.9878, 0.7514], ["C", "2i", 0.1744, 0.0181, 0.8656], ["C", "2i", 0.1744, 0.4327, 0.0925], ["C", "2i", 0.1742, 0.9767, 0.6511], ["C", "2i", 0.2343, 0.5086, 0.4637], ["C", "2i", 0.2355, 0.5442, 0.3454], ["C", "2i", 0.2611, 0.37, 0.4596], ["C", "2i", 0.291, 0.2851, 0.3366], ["C", "2i", 0.3041, 0.419, 0.2678], ["C", "2i", 0.3426, 0.9933, 0.6671], ["C", "2i", 0.345, 0.0358, 0.8786], ["C", "2i", 0.423, 0.539, 0.8082], ["C", "2i", 0.4274, 0.0225, 0.7798], ["H", "2i", 0.024, 0.584, 0.328], ["H", "2i", 0.039, 0.625, 0.717], ["H", "2i", 0.079, 0.598, 0.9], ["H", "2i", 0.094, 0.618, 0.149], ["H", "2i", 0.113, 0.957, 0.574], ["H", "2i", 0.116, 0.02, 0.932], ["H", "2i", 0.131, 0.363, 0.007], ["H", "2i", 0.218, 0.581, 0.533], ["H", "2i", 0.272, 0.326, 0.522], ["H", "2i", 0.296, 0.544, 0.099], ["H", "2i", 0.298, 0.438, 0.797], ["H", "2i", 0.328, 0.672, 0.356], ["H", "2i", 0.393, 0.985, 0.602], ["H", "2i", 0.398, 0.279, 0.344], ["H", "2i", 0.402, 0.056, 0.954], ["H", "2i", 0.429, 0.638, 0.785], ["H", "2i", 0.456, 0.957, 0.211], ["H", "2i", 0.487, 0.601, 0.887], ["O", "2i", 0.1402, 0.9601, 0.3595], ["O", "2i", 0.1644, 0.9679, 0.1506], ["O", "2i", 0.2025, 0.3172, 0.1485], ["O", "2i", 0.4891, 0.541, 0.2691], ["S", "2i", 0.128, 0.0384, 0.2682]]}}, "measured": ["Measured at an unlisted temperature: a = 8.499 Å, b = 8.644 Å, c = 11.641 Å, α = 106.65°, β = 91.72° and γ = 118.25° (Journal of the American Chemical Society, 2012; COD 4117751). The relaxed volume is 7.0% smaller. In the measured cell, the relaxed fractional coordinates put every atom but H within 0.28 Å of its measured place, and every H within 0.45 Å. A measured place of H is often rough, above all where it was found with X-rays, which hardly see H and put it too near the atom that it is bonded to."], "notes_on_the_results": {"notes": ["DFT reaches this structure both by itself and after a learned potential has taken the relaxation's first steps. No distortion of lower symmetry was looked for, except any that an order of spins or orbitals brings, so the crystal may be unstable against one.", "Its volume ends 7% smaller than in the measured structure from which it began. The calculation leaves out thermal and zero-point expansion.", "The strongest bonds, judged by their lengths, form separate C₁₅H₁₈O₄S groups, and the shortest contact between those is H–H at 2.11 Å. Between atoms other than H it is C–O at 3.16 Å.", "No moments survive from a start with parallel spins.", "The band gap is indirect, from the zone-boundary point k = (0, 0.5, 0) to the zone-boundary point k = (0.5, 0, −0.5). The least direct gap lies at the zone-boundary point k = (0.5, 0, −0.5). Here k is in the reciprocal axes of the conventional cell."]}, "run_times": {"relaxation_and_ground_state": ["The learned potential PET-MAD, first guess at the structure, which DFT may not use (76 atoms): 34 s on 4 vCPUs (Intel Xeon).", "r²SCAN+rVV10 single point, 2 runs (76 atoms, 18 k-points, spin-polarised): 18 to 22 s each on 16 vCPUs (Intel Xeon).", "r²SCAN+rVV10 relaxation, 4 runs (76 atoms): from 14 s (12 k-points, 10 steps) to 80 s (18 k-points, 13 steps) on 16 vCPUs (AMD EPYC), summing to 2.3 min.", "r²SCAN+rVV10 single point with band energies, 2 runs (76 atoms, 18 k-points): 33 s (bands at 96 k-points) and 55 s (bands at 38 k-points) on 16 vCPUs.", "Together these used 73 vCPU-minutes."]}}